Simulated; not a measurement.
{"formula": "Ga2O3", "space_group": "R-3c", "property": "point defect", "of": {"defect": "Tm on Ga's site"}, "method": {"name": "HSE06 supercell at one k-point, with the atoms relaxed from where r²SCAN left them after a search in PBEsol, and corrected for its size, with r²SCAN's changes of energy in a larger supercell of 190 atoms, with the 4f electrons of Tm held in the core, as many as Tm³⁺ has", "program": "VASP 6.6.1, with our DFT code for the band gap and the permittivities, and pydefect 0.10.1 for the correction", "known_error": "This sort of defect wasn't checked systematically, but donors' levels deeper than 0.1 eV were 0.3 eV from measured ones on average, and anion vacancies' 0.5 eV; any level at which the 4f shell of Tm gains or loses an electron is missing, and so is any charge that needs one; it binds localised holes less deeply than our study in r²SCAN, by up to 2 eV in the widest gaps; those tests had no larger supercell and no relaxation in the hybrid."}, "notes": ["Charges from +2 to −2 were calculated, in a supercell of 80 atoms whose images lie 10.0 Å apart. There, at one mean-value k-point, away from Γ, VASP relaxed 24 defect structures with PBEsol, and then, with r²SCAN, the best at each charge that the defect held. A relaxation stops, often at its first step in the second functional, once it is predicted to gain under 4 meV more in the first or 8 meV in the second, and that gain is counted. One that runs out of steps may have up to 50 meV left. The size correction (after Kumagai and Oba) uses a static permittivity of 12.3 to 18.0 by axis.", "An electron that might trap itself beside it wasn't sought.", "The remaining notes are on the crystal's structure and ground state.", "The measured crystal that matches it was made under high pressure, and may be only metastable at normal pressure.", "A real form can lie above another if it is made at high pressure or temperature. DFT can also misrank two forms, as r²SCAN puts rutile above anatase, and hcp Co above bcc.", "The gap in r²SCAN is typically 20 to 30% too narrow, by our tests."], "caution": "Some of these results are doubtful; see the notes after them.", "structure": {"cell": {"a": 4.985, "c": 13.441}, "sites": [["Ga", "12c", 0, 0, 0.1446], ["O", "18e", 0.3036, 0, 0.25]], "relaxed_in": "r²SCAN", "starting_structure": "a measured one from the Crystallography Open Database"}, "values": {"stable_charges": null, "transition_levels": null}, "ground_state": {"method": "r²SCAN", "program": "our DFT code", "energy_above_hull_meV_per_atom": 18, "magnetic_order": "none"}, "notes_on_the_results": {"notes": ["VASP then relaxed the perfect cell and three of the defect's structures in HSE06, on the same lattice. The perfect cell's atoms hardly moved. The valence-band top is the perfect cell's highest level, moved by r²SCAN's step from its k-point to the true top, and the gap of 4.6 eV is HSE06's by our DFT code.", "With r²SCAN, VASP also relaxed the states that are stable or nearly so in a larger supercell, of 190 atoms whose images lie 13.3 Å apart, and corrected them likewise. That changed their energies by +0.08 eV at +2, +0.03 eV at +1 and −0.04 eV at 0. HSE06 wasn't run in that cell, and its energies at those charges are given the same changes.", "Its levels in HSE06 aren't settled, since the study in r²SCAN, with self-interaction taken out, traps a hole on it, and the hybrid binds it less than that study does, and by under 0.6 eV if at all, starting from a structure from that study.", "Counting from the valence-band top, the study from r²SCAN's energies, in the same gap, has (+1/0) at 0.77 eV. That study's energy at a charge of +1 isn't plain r²SCAN's, whose self-interaction tends to spread a carrier. The trapped hole's energy is taken from its orbital, as calculated in the same structure without that carrier.", "These further numbers aren't settled. By HSE06's own states, at +2, +1 and 0, (+2/+1) lies 0.31 eV above the valence-band top, and (+1/0) lies 0.37 eV above the valence-band top.", "The remaining notes are on the crystal's structure and ground state.", "The crystal lies 18 meV per atom above another structure of this formula, a measured one (COD 2004987) in space group C2/m."]}, "run_times": {"this_property": ["Our DFT code, r²SCAN single point (10 atoms, 98 k-points): 4 s on 4 vCPUs (AMD EPYC).", "Our DFT code, HSE06 single point with band energies (10 atoms, 4×4×4 k-mesh, bands at 1 k-point): 14 s on 16 vCPUs (AMD EPYC).", "Our DFT code, r²SCAN single point with band energies (10 atoms, 6×6×6 k-mesh, bands at 4 k-points): 6 s on 4 vCPUs (AMD EPYC).", "Our DFT code, r²SCAN DFPT Γ-point phonons, permittivity and Born charges with their ground state (10 atoms, 98 k-points, 98-point k-mesh for the density and further k-points of its own for the field's response): 11 s on 16 vCPUs (AMD EPYC).", "pydefect, finite-size charge corrections, 32 runs: 2 to 3 s each on 4 vCPUs (AMD EPYC), summing to 75 s.", "Its runs, timed or not, include those on the perfect crystal, and the semilocal search for the defect's structures."]}}